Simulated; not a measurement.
{"material": "amorphous SiO₂/largely crystalline HfO₂ with an oxide layer of 75% Al and 25% Po", "family": "dipole layers between amorphous silica and largely crystalline hafnia", "design": {"dopant": "Po", "codopant": "Al", "share": 75}, "added_cations_1e14_per_cm2": {"Al": 5.44, "Po": 1.81}, "method": "Learned potentials made this structure. NEP89 quenched the two films, and PET-MAD relaxed them, and then, with every mass set to 25 u, melted the middle of the stack at 5000 K, held it at 3200 K for 4.5 ps, cooled it to 1400 K in 9 ps and then to 100 K, and relaxed it. r²SCAN at 500 eV (PAW, Γ point, dipole correction) then relaxed it for up to 12 steps, towards 0.12 eV/Å. Atoms tagged 0 stayed where the potentials put them, and those tagged 2 moved as one body. The undoped stacks' and crystalline oxides' values were calculated beforehand in the DFT code, with the same PAW files. A threshold shift is the vacuum step of a blank, which is the same stack with a layer of HfO₂, less this stack's.", "check_against_measurements": "This method missed its check: for six elements, differences between mean shifts were 0.32 V off, where 0.25 was allowed and predicting no change gives 0.44. That supports a large change's direction, and not its size. The other quantities are unchecked. Measured with Al alone, in other stacks: +40 mV for each 10¹⁴/cm² (Suarez-Segovia et al., IEEE Electron Device Letters), and +0.12 V for 0.56 nm of its oxide (Zheng et al., IEEE Transactions on Electron Devices, 2022). No measured shift was compared for Po.", "limits": "There is no silicon channel, gate metal or fixed charge, and the layer was put at the interface by hand. The potentials have no explicit long-range electrostatics. PET-MAD's energies favour large dipoles more than r²SCAN's do, so it probably exaggerates differences between layers. The slab's free faces can set its gap. The melt's height is fixed by an assumed volume for each oxide, which the added thickness mostly repeats.", "note": "This is one small glass. Its step scatters from glass to glass by 0.6 to 1.2 V, depending on the layer, so only the mean of many is a prediction. A state's shares are as the DFT code divides it among the atoms, and another division would give other shares.", "zero_of_the_shifts": "The blank only adds HfO₂ to HfO₂, which should shift nothing, yet its vacuum step lies 0.26 ± 0.05 V from that of the stack with no layer, for an unknown cause. So the zero of these shifts is unsure by about that much, and those from the blank were mostly more negative than the measured ones.", "threshold_shift_of_all_cells_V": {"mean": -0.368, "standard_error": 0.079, "cells": 126, "mean_from_the_stack_with_no_layer": -0.106}, "r2SCAN": {"vacuum_step_hafnia_less_silica_eV": -1.934, "slab_gap_eV": 3.954, "highest_filled_state_shares": {"Si": 0.01, "O": 0.95, "Hf": 0.03, "Al": 0.02, "Po": 0.0}, "lowest_empty_state_shares": {"Si": 0.01, "O": 0.46, "Hf": 0.04, "Al": 0.01, "Po": 0.49}, "threshold_shift_V": 0.538, "largest_force_left_eV_per_angstrom": 0.051, "dopants": {"Al": {"effective_coordination_number": 4.11, "oxygen_bond_angstrom": 1.791, "share_of_its_oxygens_on_Si": 0.32, "share_of_its_oxygens_on_Hf": 0.58}, "Po": {"effective_coordination_number": 3.75, "oxygen_bond_angstrom": 2.083, "share_of_its_oxygens_on_Si": 0.57, "share_of_its_oxygens_on_Hf": 0.14}}, "Si_O_Si_bridges": 43, "oxygens_on_one_Si": 10, "O_O_bonds": 0}, "structure_from_the_learned_potentials": {"cell_angstrom": [10.5, 10.5, 29.0], "elements": "Si O O Si O O O O O O O O O O Si O O O O Si O Si O Si O O O Si O O Si O Si Si O O O O O Si O O Si Si Si Si Si O O O O O O Si Si O O O Si Si Si Si O O O O O O Si Si O O O O Hf O O Hf Hf O O Hf O O O O O Hf Hf O O Hf Hf O O Hf O O O O O Hf O O O Hf Hf Hf O O Hf O O O Hf O O O O O O O O Hf O Hf Hf Hf Hf O O O O O O O O Hf Hf Hf Hf O O O O Al O O Al O Al Po O O Al O O Al O O Al Po O O O", "tags": "100111110011010010000000101011011001100100010100000110010011110011111001221221222221111112221121211121212221121212221122112211212111221212221111111111111111111111111", "positions_angstrom": [[5.151, 5.004, 10.019], [6.033, 1.217, 6.478], [3.886, 8.082, 8.794], [2.744, 3.313, 11.139], [0.147, 0.872, 12.598], [0.192, 8.848, 11.834], [2.868, 7.969, 12.3], [6.308, 3.868, 10.532], [4.447, 2.524, 8.204], [1.002, 2.716, 5.441], [3.306, 2.93, 12.597], [7.852, 9.788, 10.308], [8.086, 0.843, 8.164], [1.612, 7.613, 9.967], [3.244, 1.565, 8.734], [6.092, 9.52, 8.01], [1.215, 3.632, 11.451], [9.304, 9.105, 8.213], [6.905, 5.936, 6.206], [1.547, 9.244, 6.045], [5.449, 5.414, 8.457], [9.769, 4.477, 8.674], [0.288, 3.91, 7.574], [2.596, 6.413, 6.168], [6.642, 0.338, 12.406], [10.462, 9.365, 5.766], [10.073, 0.477, 10.006], [6.982, 0.121, 7.18], [7.857, 5.882, 10.775], [3.676, 4.422, 10.369], [2.14, 1.703, 6.056], [8.986, 3.792, 11.743], [6.758, 6.576, 11.787], [4.805, 9.402, 8.981], [7.857, 9.764, 6.112], [8.598, 3.506, 9.286], [5.356, 6.29, 10.984], [8.753, 5.523, 7.984], [1.642, 5.239, 5.57], [3.298, 8.792, 13.66], [5.622, 3.816, 6.305], [9.032, 7.354, 6.149], [8.516, 5.862, 6.42], [5.242, 10.35, 14.886], [4.952, 2.414, 6.654], [0.369, 10.446, 11.317], [9.152, 8.893, 6.577], [4.192, 6.049, 6.148], [2.104, 0.169, 5.504], [2.278, 7.878, 5.463], [9.487, 4.816, 5.558], [2.842, 2.002, 10.207], [1.074, 8.445, 17.628], [5.515, 5.344, 6.821], [2.284, 7.912, 8.545], [5.263, 9.561, 10.52], [2.138, 6.531, 7.723], [2.01, 1.713, 7.692], [8.851, 10.325, 9.19], [1.723, 8.522, 11.292], [10.423, 4.597, 11.581], [7.929, 4.244, 10.585], [3.814, 0.082, 8.572], [1.738, 9.137, 7.648], [10.429, 5.158, 10.008], [1.914, 10.092, 10.805], [6.843, 5.862, 13.225], [4.896, 9.102, 13.912], [6.66, 9.604, 11.365], [0.465, 4.179, 5.983], [3.65, 2.209, 5.706], [6.93, 8.154, 12.022], [7.304, 10.045, 23.493], [2.056, 3.034, 23.51], [7.654, 8.164, 19.288], [2.056, 10.038, 23.498], [4.499, 6.53, 23.559], [2.256, 8.229, 19.383], [5.928, 3.034, 22.018], [9.743, 3.037, 23.556], [7.303, 3.041, 23.486], [0.683, 10.039, 22.026], [9.745, 6.541, 23.55], [3.428, 6.52, 19.629], [6.209, 4.854, 17.949], [6.505, 2.83, 16.299], [3.583, 4.244, 18.424], [4.89, 6.586, 18.183], [7.527, 4.693, 19.45], [2.056, 6.541, 23.508], [4.499, 3.028, 23.554], [0.685, 3.04, 22.035], [2.04, 4.942, 19.466], [1.295, 3.046, 19.887], [10.068, 4.788, 21.741], [5.148, 3.048, 17.879], [2.092, 8.286, 21.546], [0.844, 10.046, 19.812], [8.732, 10.027, 19.576], [9.578, 5.222, 15.893], [7.34, 8.288, 21.541], [2.593, 1.199, 16.325], [10.067, 8.29, 21.735], [8.7, 6.205, 18.851], [2.095, 4.791, 21.553], [8.598, 8.289, 23.123], [3.348, 1.281, 23.131], [7.629, 1.264, 19.431], [0.873, 6.629, 19.889], [7.342, 4.796, 21.537], [2.144, 1.192, 19.496], [4.499, 10.031, 23.557], [6.307, 6.554, 19.918], [9.745, 10.039, 23.549], [8.595, 1.289, 23.12], [7.339, 1.289, 21.535], [0.087, 5.517, 12.885], [8.579, 3.01, 19.367], [10.067, 1.292, 21.736], [4.812, 1.282, 21.735], [3.383, 9.99, 19.741], [4.208, 10.388, 16.22], [4.817, 4.785, 21.744], [3.348, 8.28, 23.132], [3.703, 8.304, 17.937], [4.853, 9.942, 18.337], [8.595, 4.788, 23.123], [10.083, 10.055, 18.036], [5.93, 10.034, 22.024], [1.165, 1.053, 17.736], [4.845, 3.984, 14.052], [3.455, 3.12, 16.183], [2.092, 1.293, 21.547], [4.816, 8.282, 21.741], [4.769, 1.299, 14.261], [7.305, 6.54, 23.502], [6.215, 1.078, 17.932], [0.686, 6.539, 22.032], [5.934, 6.535, 22.029], [3.351, 4.782, 23.137], [10.104, 6.517, 17.285], [3.705, 1.467, 18.211], [6.014, 2.952, 19.801], [8.721, 0.927, 17.386], [2.61, 10.229, 13.495], [1.417, 8.514, 15.834], [2.804, 8.036, 14.971], [7.275, 2.969, 13.747], [2.809, 4.856, 16.537], [4.217, 5.886, 16.481], [0.347, 5.619, 14.613], [6.622, 4.584, 14.864], [9.031, 8.362, 17.668], [6.185, 9.986, 19.911], [7.264, 1.226, 16.444], [1.814, 2.054, 14.672], [0.31, 7.24, 15.431], [1.184, 0.577, 13.937], [6.749, 10.451, 15.405], [1.381, 5.414, 17.552], [3.023, 3.413, 14.316], [5.663, 2.219, 12.684], [6.187, 8.266, 17.948], [1.974, 4.802, 14.901], [0.995, 10.231, 15.555]]}, "structure_after_r2SCAN": {"cell_angstrom": [10.5, 10.5, 29.0], "elements": "Si O O Si O O O O O O O O O O Si O O O O Si O Si O Si O O O Si O O Si O Si Si O O O O O Si O O Si Si Si Si Si O O O O O O Si Si O O O Si Si Si Si O O O O O O Si Si O O O O Hf O O Hf Hf O O Hf O O O O O Hf Hf O O Hf Hf O O Hf O O O O O Hf O O O Hf Hf Hf O O Hf O O O Hf O O O O O O O O Hf O Hf Hf Hf Hf O O O O O O O O Hf Hf Hf Hf O O O O Al O O Al O Al Po O O Al O O Al O O Al Po O O O", "tags": "100111110011010010000000101011011001100100010100000110010011110011111001221221222221111112221121211121212221121212221122112211212111221212221111111111111111111111111", "positions_angstrom": [[5.164, 4.991, 10.014], [6.033, 1.217, 6.478], [3.886, 8.082, 8.794], [2.76, 3.299, 11.135], [0.256, 0.878, 12.563], [0.224, 8.851, 11.834], [2.883, 7.902, 12.259], [6.315, 3.848, 10.545], [4.447, 2.524, 8.204], [1.002, 2.716, 5.441], [3.344, 2.878, 12.574], [7.881, 9.784, 10.308], [8.086, 0.843, 8.164], [1.595, 7.584, 9.953], [3.244, 1.565, 8.734], [6.092, 9.52, 8.01], [1.244, 3.637, 11.471], [9.304, 9.105, 8.213], [6.905, 5.936, 6.206], [1.547, 9.244, 6.045], [5.449, 5.414, 8.457], [9.769, 4.477, 8.674], [0.288, 3.91, 7.574], [2.596, 6.413, 6.168], [6.667, 0.296, 12.398], [10.462, 9.365, 5.766], [10.101, 0.47, 9.993], [6.982, 0.121, 7.18], [7.869, 5.853, 10.793], [3.693, 4.402, 10.366], [2.14, 1.703, 6.056], [9.006, 3.767, 11.743], [6.766, 6.544, 11.8], [4.805, 9.402, 8.981], [7.857, 9.764, 6.112], [8.601, 3.499, 9.284], [5.37, 6.27, 10.985], [8.753, 5.523, 7.984], [1.642, 5.239, 5.57], [3.34, 8.715, 13.614], [5.622, 3.816, 6.305], [9.032, 7.354, 6.149], [8.516, 5.862, 6.42], [5.279, 10.264, 14.867], [4.952, 2.414, 6.654], [0.422, 10.436, 11.285], [9.152, 8.893, 6.577], [4.192, 6.049, 6.148], [2.104, 0.169, 5.504], [2.278, 7.878, 5.463], [9.487, 4.816, 5.558], [2.836, 1.985, 10.21], [1.141, 8.362, 17.602], [5.515, 5.344, 6.821], [2.284, 7.912, 8.545], [5.285, 9.547, 10.518], [2.138, 6.531, 7.723], [2.01, 1.713, 7.692], [8.866, 10.327, 9.182], [1.736, 8.488, 11.271], [10.437, 4.581, 11.586], [7.94, 4.224, 10.592], [3.814, 0.082, 8.572], [1.738, 9.137, 7.648], [10.43, 5.142, 10.017], [1.954, 10.048, 10.764], [6.817, 5.819, 13.236], [4.938, 9.021, 13.885], [6.688, 9.564, 11.348], [0.465, 4.179, 5.983], [3.65, 2.209, 5.706], [6.962, 8.122, 12.012], [7.375, 9.907, 23.483], [2.127, 2.896, 23.501], [7.71, 8.041, 19.282], [2.127, 9.9, 23.488], [4.57, 6.393, 23.55], [2.315, 8.113, 19.373], [5.999, 2.896, 22.009], [9.814, 2.9, 23.547], [7.374, 2.903, 23.477], [0.754, 9.901, 22.017], [9.816, 6.403, 23.54], [3.489, 6.42, 19.667], [6.321, 4.724, 17.922], [6.542, 2.714, 16.253], [3.74, 4.206, 18.462], [4.943, 6.426, 18.206], [7.608, 4.567, 19.441], [2.127, 6.403, 23.499], [4.57, 2.891, 23.544], [0.756, 2.902, 22.026], [2.134, 4.823, 19.458], [1.387, 2.924, 19.868], [10.139, 4.651, 21.731], [5.224, 2.939, 17.86], [2.163, 8.148, 21.537], [0.907, 9.908, 19.816], [8.787, 9.914, 19.587], [9.692, 5.11, 15.935], [7.411, 8.15, 21.532], [2.642, 1.121, 16.326], [10.138, 8.152, 21.725], [8.776, 6.078, 18.855], [2.166, 4.653, 21.544], [8.669, 8.151, 23.114], [3.419, 1.143, 23.122], [7.678, 1.148, 19.426], [0.933, 6.497, 19.854], [7.413, 4.658, 21.528], [2.202, 1.065, 19.485], [4.57, 9.893, 23.547], [6.372, 6.413, 19.906], [9.816, 9.901, 23.54], [8.666, 1.151, 23.111], [7.41, 1.152, 21.525], [0.094, 5.494, 12.9], [8.646, 2.876, 19.358], [10.138, 1.154, 21.727], [4.883, 1.144, 21.726], [3.448, 9.87, 19.709], [4.251, 10.295, 16.208], [4.888, 4.647, 21.734], [3.419, 8.143, 23.123], [3.768, 8.154, 17.933], [4.914, 9.799, 18.318], [8.666, 4.651, 23.114], [10.126, 9.941, 18.054], [6.0, 9.897, 22.014], [1.216, 0.91, 17.732], [4.835, 3.942, 14.06], [3.494, 3.051, 16.203], [2.163, 1.156, 21.537], [4.886, 8.145, 21.732], [4.819, 1.222, 14.249], [7.376, 6.402, 23.493], [6.263, 0.958, 17.919], [0.757, 6.402, 22.022], [6.005, 6.397, 22.02], [3.422, 4.644, 23.127], [10.201, 6.412, 17.311], [3.748, 1.39, 18.208], [6.09, 2.822, 19.79], [8.769, 0.802, 17.373], [2.69, 10.167, 13.429], [1.469, 8.441, 15.805], [2.841, 7.953, 14.922], [7.245, 2.924, 13.666], [2.89, 4.797, 16.49], [4.34, 5.766, 16.451], [0.399, 5.549, 14.621], [6.596, 4.498, 14.821], [9.094, 8.241, 17.685], [6.244, 9.849, 19.891], [7.31, 1.116, 16.438], [1.904, 1.983, 14.661], [0.357, 7.163, 15.436], [1.28, 0.526, 13.894], [6.783, 10.349, 15.396], [1.511, 5.323, 17.541], [3.069, 3.351, 14.297], [5.663, 2.113, 12.648], [6.25, 8.125, 17.945], [2.033, 4.742, 14.877], [1.096, 10.16, 15.497]]}, "run_times": ["melt and quench of 2 cells with the learned potential PET-MAD, 64 runs (165 atoms): 3,810 to 7,407 s each on 4 vCPUs (AMD EPYC).", "r²SCAN relaxation, 127 runs (165 atoms): 298 to 1,766 s each on 16 vCPUs (AMD EPYC, Intel Xeon).", "HSE06 single point, 4 runs (165 atoms): 636 to 881 s each on 16 vCPUs (AMD EPYC, Intel Xeon)."]}